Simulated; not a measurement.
{"formula": "AgCuVO4", "space_group": "Pnma", "property": "band gap and magnetic moments under pressure", "method": {"name": "r²SCAN, from cells of slightly less and more volume with the shape and atoms relaxed, at 0 K", "program": "dft", "known_error": "In our tests of r²SCAN on nine mostly stiff crystals without moments, the gap's dE/d ln V was on average 1.0 eV from the measured one and its dE/dP 7 meV per GPa, though a soft crystal's error per GPa can be many times that, and those tests say nothing of a magnet's slopes."}, "notes": ["The remaining notes are on the crystal's structure and ground state.", "r²SCAN binds monovalent Cu in oxides too weakly against divalent Cu and the metal, by about 0.1 eV for each Cu atom in our test against measurement. So it makes Cu₂O unstable against CuO and Cu, though the real one is stable.", "r²SCAN can choose the wrong magnetic order, or give one to a crystal that really has none."], "caution": "Some of these results are doubtful; see the notes after them.", "values": {"gap_slope_with_pressure_meV_per_GPa": 4.4, "gap_slope_with_log_volume_eV": -0.42, "least_direct_gap_slope_with_log_volume_eV": -0.4, "log_moment_slope_with_log_volume": 0.06, "hydrostatic_bulk_modulus_GPa": 96.9}, "structure": {"cell": {"a": 9.169, "b": 6.763, "c": 5.381}, "sites": [["Ag", "4c", 0.1385, 0.25, 0.4799], ["Cu", "4a", 0, 0, 0], ["V", "4c", 0.31, 0.25, 0.9369], ["O", "4c", 0.1132, 0.25, 0.9222], ["O", "4c", 0.3716, 0.25, 0.2305], ["O", "8d", 0.1247, 0.5483, 0.2792]], "relaxed_in": "r²SCAN", "starting_structure": "a calculated one from the Materials Project"}, "ground_state": {"method": "r²SCAN", "program": "dft", "energy_above_hull_meV_per_atom": 11, "band_gap_eV": 1.12, "magnetic_order": "antiferromagnetic"}, "notes_on_the_results": {"notes": ["With 2% less and more volume (steps of 0.02 in ln V), and the shape and atoms relaxed, in the same magnetic order, the pressure changes by +2.07 and −1.80 GPa, which is a bulk modulus of 96.9 GPa. Each 1% of volume changes a by 0.32%, b by 0.32% and c by 0.36%.", "The r²SCAN gap changes by +7 meV when squeezed and by −10 meV when stretched, so dE/d ln V is −0.42 eV and dE/dP is 4.4 meV per GPa.", "The gap stays direct, so the least direct gap has nearly the same slope.", "The integral of the spin density's size, which is 0.13 μB per atom, changes by −0.14% when squeezed and by +0.11% when stretched, so d ln m/d ln V is 0.06.", "A slope of under 1 eV in the volume is within the method's error, so even its sign is unsure.", "The remaining notes are on the crystal's structure and ground state.", "Without a U, the gap in r²SCAN of a compound with moments on an open d shell can be several times too narrow."]}, "run_times": {"this_property": ["r²SCAN relaxation in a fixed cell, 8 runs (56 atoms, 60 k-points, spin-polarised): from 2.7 min (2 steps) to 6.7 min (6 steps) on 16 vCPUs (AMD EPYC), summing to 39 min.", "r²SCAN single point with band energies, 3 runs (56 atoms, 60 k-points, bands at 34 k-points, spin-polarised): 2.4 to 2.9 min each on 16 vCPUs (AMD EPYC), summing to 8.2 min.", "Together these used 12 vCPU-hours."]}}